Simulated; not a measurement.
{"formula": "Rb4Fe2O5", "space_group": "C2/c", "property": "magnetocrystalline anisotropy and orbital moments", "method": {"name": "r²SCAN with spin–orbit coupling, in the projected form, by second variation, without the spins' canting", "program": "dft", "known_error": "On insulators with first-row d³ or high-spin d⁵ ions in our tests, it missed the measured anisotropy by up to 0.35 meV per magnetic atom. On eight of those in the DFT code, second variation missed by up to 0.13 meV, which was half of that crystal's measured value, and gave the wrong sign for one with a tiny anisotropy. r²SCAN has no unique form for spins that can tilt. On 60 random magnets with small cells, in the DFT code but with older PAW data and coarser k-meshes, the spin–orbit part in its multicollinear form, which we trust less, differed from the projected form's by a median of 21%, and had the other sign for 6."}, "notes": ["These values belong to the calculated collinear order, which may well not be the real one, and another order would have others.", "The anisotropy is for 0 K, and includes the dipolar energy. We haven't tested the orbital moments against measurements.", "An element's sites are numbered as they come in the structure.", "The remaining notes are on the crystal's structure and ground state.", "In our tests on oxides, the gap in r²SCAN with a U missed measured ones by 0.5 eV on average, and was about as often too wide as too narrow.", "r²SCAN+U can choose the wrong magnetic order, or give one to a crystal that really has none."], "caution": "Some of these results are doubtful; see the notes after them.", "structure": {"cell": {"a": 7.122, "b": 17.53, "c": 7.255, "beta": 104.42}, "sites": [["Rb", "4e", 0, 0.0216, 0.25], ["Rb", "4e", 0, 0.4632, 0.25], ["Rb", "8f", 0.1466, 0.3211, 0.6133], ["Fe", "8f", 0.1494, 0.1549, 0.9032], ["O", "4c", 0.25, 0.25, 0], ["O", "8f", 0.1284, 0.1481, 0.6324], ["O", "8f", 0.2172, 0.4228, 0.9578]], "relaxed_in": "r²SCAN+U (U = 2.5 eV on Fe)", "starting_structure": "a calculated one from the Materials Project"}, "values": {"anisotropy_constant_MJ_per_m3": 0.066, "anisotropy_energy_meV_per_magnetic_atom": 0.045, "easy_axis": "[−0.93 0 1]", "hard_axis": "b", "direction_is_clear_of_the_known_error": false, "orbital_moments_μB": {"spins along [−0.93 0 1]": {"Fe": 0.017, "O3": 0.003}, "spins along [1 0 0.93]": {"Fe": 0.017, "O3": 0.001}}}, "ground_state": {"method": "r²SCAN+U", "program": "dft", "energy_above_hull_meV_per_atom": 0, "magnetic_order": "antiferromagnetic"}, "notes_on_the_results": {"notes": ["In the calculated order, spins are opposed in all of the Fe–Fe pairs at 2.67 Å and in all at 3.76 Å. The real crystal's pattern can be another.", "Spin–orbit coupling is added to the collinear state by second variation. In r²SCAN the spin moments within atomic spheres are Fe ±3.45, O3 ±0.26 μB. This calculation leaves out the U, so its moments and gap differ from the ground state's. Without spin–orbit coupling, and on a rough k-mesh, the gap is about 2.4 eV.", "The easiest direction comes out as [−0.93 0 1]. Spins along [1 0 0.93] cost 0.045 meV per magnetic atom more, and along b, the hardest, 0.094. The barrier between the first two is K = 0.066 MJ/m³. K is less than semilocal functionals usually miss by in an insulator, so which direction is easier isn't settled.", "In meV per magnetic atom, the energy along [1 0 0.93] less that along [−0.93 0 1] is made of −0.001 from spin–orbit coupling in second variation and +0.046 from the dipolar fields between the atoms (without a sample's shape). Half the change in each element's spin–orbit energy is Rb −0.002, Fe −0.028, O +0.027. That splits what two elements cause together equally between them, and would add up to the first part if second order were exact.", "Orbital moments are means over a site's atoms, projected on orthogonalised (Löwdin) atomic orbitals, in second variation, and positive where parallel to the atom's spin.", "The elements' parts nearly cancel, so second variation may be far off a self-consistent result.", "The dipolar part is summed over the spin density of the run without spin–orbit coupling. It leaves out each atom's field on itself, taking an atom to be all the points that lie nearest to it. With touching spheres as the atoms, it would be +0.059 meV per magnetic atom, in place of +0.046.", "In its projected form, r²SCAN sees the spin density only along the direction that is being tested, so a tilt of the spins away from that direction has no exchange field. Symmetry lets the spins cant when they lie along some of these directions. The projected form leaves out the energy of that canting, which can exceed the whole anisotropy, and reverse its sign. Second variation in the multicollinear form, which includes canting but can also give an ion a false anisotropy, above all one of spin ½, would make the whole energy along [1 0 0.93] less that along [−0.93 0 1] +0.013 meV per magnetic atom, in place of +0.045.", "The finest k-mesh has 192 points, with a smearing of 0.05 eV. The directions are compared by their free energies at that smearing. The PAW data and the cutoff, of 594 eV, are the defaults of the DFT code.", "The remaining notes are on the crystal's structure and ground state.", "Learned potentials relaxed some other structures of this formula and put them higher, and DFT didn't calculate them, so one may still be lower."]}, "run_times": {"this_property": ["r²SCAN single point (22 atoms, 24 k-points, spin-polarised): 97 s on 4 vCPUs (Intel Xeon).", "NumPy and SciPy, dipolar sum over the spin density: 56 s on 4 vCPUs (Intel Xeon).", "r²SCAN single point with force-theorem magnetic anisotropy, continued from the converged state, 3 runs (22 atoms, 24 k-points, spin-polarised): from 2.9 min to 21 min (192-point k-mesh for the non-self-consistent bands) on 4 vCPUs (Intel Xeon), summing to 38 min.", "Together these used 2.7 vCPU-hours."]}}